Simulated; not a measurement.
{"material": "amorphous As₄₈Ge₂₁Se₃₁", "family": "selector and phase-change alloys", "design": {"base": "As", "second": "Se", "second_percent": 31, "third": "Ge", "third_percent": 21, "fourth": null, "fourth_percent": 0}, "nominal_atomic_percent": {"As": 48.0, "Ge": 21.0, "Se": 31.0}, "method": "One cell of this glass, which learned potentials quenched from the melt and DFT then relaxed. One cell's values scatter about the glass's. The melts were cooled under a load, which was chosen to bring six trial glasses near their measured densities. So fast a quench leaves more disorder than a real glass has, and the composition may really crystallise or unmix. VASP then calculated the cells in r²SCAN+rVV10 at one k-point, without spin. A cell counts as relaxed if no force is over 0.15 eV/Å. A learned potential proposes how the ions follow a strain or a field, and directions in which it slides are pinned. That can leave one cell's modulus a fifth too high. The moduli are Voigt's averages, an upper bound. Neighbours are counted within 0.4 Å of the sum of their covalent radii but not across four-membered rings, and their means are over the atoms. The mean bond length averages each kind of bond's median. The formation energy is from the elements' crystals and molecules, whose runs had their own cutoff and k-meshes, with no correction. The electrons' responses are plain r²SCAN's. The spectrum is of independent electrons on a finer mesh, with the empty bands raised by HSE06's shift. Tauc's line is fitted where α is 100,000 to 400,000 per cm. The index is at 1550 nm, from that spectrum alone. The index leaves out the defects' absorption, below the Tauc gap or under 0.25 eV in r²SCAN. A nearly gapless cell's index can be a fifth from the others'.", "check_against_measurements": {"summary": "Against measurements on chalcogenide films and glasses, this method's mean error, and its root-mean-square error in a change, were: density 3% low and 4% (32 cases, and 1 with no value); Young's modulus 14% low and 20% (32 cases); index 7% high and 11% (18 cases); dielectric constant κ 4% high and 24% (8 cases, and 2 with no value); Tauc gap 22% low and 29% (27 cases). Over amorphous materials of all sorts, they were 1% high and 2% for 50 bond lengths, and 1% high and 13% for 53 coordination numbers. Between like materials the Tauc gap did no better than predicting no change. There were too few cases to judge dielectric constant κ. No formation energy or thermal conductivity was compared.", "properties": {"density": {"bar": "met", "least_change_taken_as_resolved": "10%"}, "Young's modulus": {"bar": "missed, with an error in a change of 20%, against a bar of 13% and 44% for predicting no change", "least_change_taken_as_resolved": "22%"}, "refractive index": {"bar": "missed, with an error in a change of 11%, against a bar of 3.5% and 22% for predicting no change", "least_change_taken_as_resolved": "13%"}, "mean bond length": {"bar": "missed, with an error in a change of 2.7% among films, against a bar of 2% and 22% for predicting no change", "least_change_taken_as_resolved": "4%"}, "mean coordination number": {"bar": "missed, with an error in a change of 13% (15% among films), against a bar of 10% and 69% for predicting no change", "least_change_taken_as_resolved": "17%"}}, "failed": {"Tauc gap, between like materials": "an error in a change of 29%, against a bar of 9% and 24% for predicting no change"}}, "atoms_in_the_cell": {"As": 48, "Ge": 21, "Se": 31}, "density_g_per_cm3": 4.672, "youngs_modulus_gpa": 28.827, "mean_coordination": 2.9, "mean_bond_length_angstrom": 2.453, "formation_energy_ev_per_atom": -0.013, "static_dielectric_constant": 13.869, "refractive_index": 3.395, "tauc_gap_ev": 0.897, "bulk_modulus_gpa": 20.765, "shear_modulus_gpa": 11.362, "electronic_dielectric_constant": 10.49, "hse06_gap_between_levels_at_gamma_ev": 1.043, "failures": [], "structure_from_the_learned_potential": {"cubic_cell_side_angstrom": 13.903, "positions_angstrom": {"As": [[7.645, 13.675, 6.678], [12.028, 9.913, 0.159], [3.576, 2.138, 0.114], [4.68, 3.57, 3.188], [9.747, 11.921, 2.901], [6.487, 7.04, 8.098], [13.014, 8.317, 8.602], [11.052, 7.739, 11.413], [11.73, 1.734, 0.081], [1.846, 2.623, 5.033], [7.362, 8.852, 9.562], [9.839, 8.603, 9.352], [0.164, 1.001, 0.469], [11.169, 11.577, 7.315], [6.052, 0.28, 4.915], [13.9, 0.505, 2.896], [6.115, 11.816, 4.369], [1.276, 3.164, 0.499], [4.751, 4.202, 0.805], [8.76, 12.747, 13.315], [9.899, 5.555, 11.492], [2.429, 0.782, 3.422], [4.096, 10.175, 11.003], [6.293, 11.308, 11.587], [12.009, 7.215, 6.653], [7.06, 3.278, 0.612], [7.805, 10.664, 7.925], [10.042, 8.575, 0.709], [2.306, 4.737, 8.514], [11.959, 11.958, 1.63], [0.719, 5.575, 6.79], [0.962, 3.922, 12.028], [10.313, 6.083, 8.044], [2.754, 7.08, 9.27], [13.745, 12.337, 5.363], [1.743, 0.11, 10.941], [5.845, 12.317, 1.949], [2.258, 4.372, 3.353], [9.823, 11.083, 9.355], [13.704, 11.285, 7.58], [8.091, 13.485, 1.753], [12.778, 6.419, 10.125], [1.959, 6.37, 4.806], [3.799, 10.987, 4.971], [13.895, 8.644, 1.294], [8.202, 5.521, 0.855], [1.26, 7.911, 7.483], [1.8, 6.041, 13.038]], "Ge": [[11.843, 0.684, 10.329], [3.129, 12.241, 12.0], [3.243, 3.073, 11.774], [6.204, 12.0, 9.229], [1.049, 7.19, 11.015], [1.049, 13.255, 8.639], [7.39, 1.743, 2.935], [11.166, 13.259, 13.579], [8.407, 6.761, 6.544], [5.612, 5.701, 3.93], [4.183, 6.27, 5.776], [2.232, 12.94, 5.167], [12.286, 0.471, 6.035], [9.379, 2.511, 8.334], [10.386, 8.174, 3.166], [6.829, 4.311, 10.977], [9.238, 4.727, 2.998], [10.933, 9.37, 6.129], [3.523, 7.985, 2.336], [1.592, 9.609, 13.593], [8.865, 10.721, 0.933]], "Se": [[12.324, 12.594, 11.525], [8.867, 1.749, 6.182], [6.546, 10.239, 1.012], [9.811, 2.445, 3.063], [13.339, 1.22, 8.421], [7.694, 4.95, 5.012], [10.327, 4.971, 13.831], [13.579, 6.487, 0.25], [12.064, 9.649, 4.019], [4.271, 4.366, 7.181], [6.039, 7.57, 2.592], [11.192, 5.95, 3.569], [11.918, 2.569, 11.756], [3.703, 8.559, 13.79], [2.777, 0.179, 7.188], [6.341, 0.39, 8.627], [5.021, 8.309, 6.703], [3.469, 1.484, 10.037], [1.785, 11.934, 0.055], [8.734, 8.755, 5.052], [13.34, 2.364, 4.482], [3.186, 10.421, 2.761], [11.273, 3.822, 7.741], [4.559, 4.967, 11.152], [7.678, 6.409, 11.713], [7.421, 3.842, 8.702], [5.239, 13.241, 12.554], [9.575, 0.522, 9.653], [4.002, 11.141, 8.781], [7.52, 2.493, 12.284], [0.794, 9.553, 11.34]]}}, "structure_relaxed_by_dft": {"cubic_cell_side_angstrom": 13.908, "positions_angstrom": {"As": [[7.628, 13.685, 6.709], [12.181, 10.128, 0.005], [3.56, 2.113, 0.096], [4.651, 3.54, 3.206], [9.798, 11.859, 2.929], [6.513, 6.953, 8.232], [13.048, 8.348, 8.559], [11.204, 7.79, 11.408], [11.719, 1.867, 0.11], [1.871, 2.577, 5.1], [7.413, 8.857, 9.633], [9.864, 8.589, 9.371], [0.13, 1.056, 0.507], [11.174, 11.509, 7.197], [6.059, 0.171, 4.896], [13.817, 0.589, 2.92], [6.102, 11.686, 4.422], [1.31, 3.199, 0.493], [4.778, 4.149, 0.807], [8.684, 12.914, 13.433], [9.911, 5.647, 11.562], [2.379, 0.756, 3.423], [4.224, 10.189, 11.141], [6.375, 11.448, 11.689], [12.047, 7.236, 6.569], [7.074, 3.141, 0.679], [7.758, 10.72, 8.006], [10.175, 8.772, 0.301], [2.353, 4.769, 8.539], [11.967, 12.072, 1.634], [0.773, 5.582, 6.772], [0.976, 3.935, 12.003], [10.374, 6.091, 7.969], [2.808, 7.104, 9.258], [13.69, 12.316, 5.307], [1.764, 0.04, 10.937], [5.8, 12.222, 2.007], [2.26, 4.33, 3.375], [9.883, 11.076, 9.308], [13.709, 11.211, 7.47], [8.055, 13.45, 1.893], [12.838, 6.397, 10.035], [2.021, 6.381, 4.798], [3.746, 10.866, 4.947], [13.858, 8.68, 1.238], [8.221, 5.398, 0.987], [1.304, 7.914, 7.459], [1.7, 6.086, 13.073]], "Ge": [[11.861, 0.715, 10.353], [3.188, 12.253, 12.067], [3.275, 3.091, 11.764], [6.181, 12.101, 9.329], [1.069, 7.183, 10.978], [1.041, 13.156, 8.643], [7.47, 1.72, 3.09], [11.093, 13.406, 13.649], [8.371, 6.73, 6.609], [5.641, 5.657, 3.939], [4.231, 6.228, 5.819], [2.197, 12.831, 5.113], [12.263, 0.483, 6.098], [9.432, 2.566, 8.314], [9.799, 8.03, 2.861], [6.878, 4.396, 11.04], [9.424, 4.599, 3.043], [10.85, 9.307, 5.96], [3.49, 7.907, 2.277], [1.628, 9.576, 13.575], [8.916, 10.768, 0.849]], "Se": [[12.249, 12.648, 11.626], [8.756, 1.808, 6.2], [6.608, 10.22, 0.96], [9.948, 2.291, 3.079], [13.386, 1.175, 8.425], [7.736, 4.93, 4.958], [10.347, 5.013, 13.882], [13.379, 6.589, 0.071], [11.619, 9.54, 3.704], [4.307, 4.319, 7.229], [5.982, 7.517, 2.565], [11.231, 6.004, 3.449], [11.895, 2.636, 11.745], [3.749, 8.521, 13.742], [2.82, 13.831, 7.174], [6.267, 0.444, 8.597], [5.062, 8.248, 6.811], [3.436, 1.499, 10.013], [1.698, 11.923, 0.022], [8.519, 8.836, 5.535], [13.361, 2.432, 4.578], [3.284, 10.377, 2.672], [11.273, 3.846, 7.461], [4.588, 5.013, 11.195], [7.696, 6.493, 11.859], [7.55, 3.974, 8.765], [5.237, 13.339, 12.685], [9.639, 0.544, 9.585], [4.033, 11.077, 8.872], [7.502, 2.53, 12.304], [0.874, 9.562, 11.295]]}}, "run_times": ["melt and quench on a learned NEP in LAMMPS, and an anneal on PET-MAD-S 1.6, 6 runs (100 atoms): 746 to 902 s each on 4 vCPUs (Intel Xeon).", "r²SCAN+rVV10 relaxation in VASP, 6 runs (100 atoms): 450 to 1,172 s each on 16 vCPUs (AMD EPYC, Intel Xeon).", "r²SCAN response to a field in VASP, with no result, 2 runs: 72 to 6,578 s each on 16 vCPUs (AMD EPYC, Intel Xeon).", "r²SCAN+rVV10 elastic constants in VASP, 6 runs (100 atoms): 652 to 1,337 s each on 16 vCPUs (AMD EPYC, Intel Xeon).", "HSE06 levels in VASP, 4 runs (100 atoms): 114 to 242 s each on 16 vCPUs (AMD EPYC, Intel Xeon).", "r²SCAN optical spectrum in VASP, 4 runs (100 atoms): 353 to 614 s each on 16 vCPUs (AMD EPYC, Intel Xeon).", "r²SCAN response to a field in VASP, 2 runs (100 atoms): 2,448 to 4,085 s each on 16 vCPUs (AMD EPYC).", "r²SCAN+rVV10 force constants in VASP, 2 runs (100 atoms): 426 to 933 s each on 16 vCPUs (AMD EPYC, Intel Xeon)."]}